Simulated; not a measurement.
{"formula": "KO2", "space_group": "Immm", "property": "band gap", "method": {"name": "HSE06, without phonons or spin–orbit coupling", "program": "dft", "known_error": "We have no test on such magnets, and in our tests on 44 magnetic insulators of 3d metals HSE06 missed the measured gap by 0.7 eV on average."}, "notes": ["The least direct gap is taken within one spin.", "HSE06's band edges were sought on its k-mesh, at points where the ground state's bands lie at or near their edges, and where its own levels pointed to a narrower gap. So a place that symmetry doesn't fix is usually taken from those bands, and is only rough.", "Coordinates of k are in the reciprocal axes of the conventional cell.", "The remaining notes are on the crystal's structure and ground state.", "r²SCAN can choose the wrong magnetic order, or give one to a crystal that really has none."], "caution": "The crystal's structure or ground state is in some doubt; see the notes after the results.", "values": {"band_gap_eV": 1.85, "gap_type": "indirect", "valence_top_at": "zone-boundary point k = (0, 0, 1)", "conduction_bottom_at": "near k = (0.5, 0.5, 0.5)", "least_direct_gap_eV": 2.31, "least_direct_gap_at": "near k = (0.53, 0, 0.01)", "sizes_of_the_largest_moments_within_atomic_spheres_μB": {"O": 0.32}}, "structure": {"cell": {"a": 3.688, "b": 4.07, "c": 6.714}, "sites": [["K", "2a", 0, 0, 0], ["O", "4i", 0, 0, 0.4007]], "relaxed_in": "r²SCAN", "starting_structure": "a measured one from the Crystallography Open Database"}, "ground_state": {"method": "r²SCAN", "program": "dft", "energy_above_hull_meV_per_atom": 0, "band_gap_eV": 0.05, "magnetic_order": "ferromagnetic", "kind_of_order_is_decided_in_this_method": false}, "notes_on_the_results": {"notes": ["Both edges belong to the minority spin.", "The remaining notes are on the crystal's structure and ground state.", "Its volume ends 8% smaller than in the measured structure from which it began, which is beyond the usual error.", "The crystal's relaxation began in space group I4/mmm with 3 atoms in the primitive cell, and didn't keep that symmetry.", "The magnetic order is undecided, since the lowest states are too close to rank with confidence."]}, "run_times": {"this_property": ["HSE06 single point with band energies, 2 runs (3 atoms, 135 k-points, spin-polarised): 7 s (bands at 9 k-points) and 10 s (bands at 10 k-points) on 16 vCPUs (AMD EPYC)."]}}